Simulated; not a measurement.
{"subject": "A step of wet etching: the Si–Si bond of Si(SiH₃)₃–SiH₃, attacked in water by NH₂O⁻, with 3 further water molecules", "context": "The cluster is a free molecule that stands for one site of silicon, with no lattice to hold it. The etchant is met in alkalis with hydroxylamine. Clusters and etchants are crossed systematically, so this needn't be a workable etch, and one step's rate isn't a film's etch rate.", "cluster_smiles": "[SiH3][Si:1]([SiH3])([SiH3])[SiH3:2]", "etchant_smiles": "[O-:3]N", "numbered_atoms": "1 is the centre, 2 leaves it, and 3 or an atom like it attacks. Protons on N, O, S and halogens are free to move, so the names are of the starting forms.", "total_charge": -1, "method": {"search": "A learned potential (OrbMol-v2), with a correction for the solvent that we fitted to DFT, searched at random for the complexes, intermediates and saddles, with protons passing directly or by way of the other molecules. It kept only paths on which the named etchant breaks the named bond, though a water may bind the centre too, and which leave the cluster's other bonds whole. So an attack by another of the molecules, on another bond or on a capping group may be faster. Most of that search ran on a quicker network that we taught to copy the potential, which then refined the lowest. All structures are closed shells, so no path by way of radicals, or of the solid's own electrons and holes, was searched.", "structures_and_vibrations": "B3LYP-D4 in PySCF, in a C-PCM continuum of water with SMD's radii (but at least 2 Å for metals), then converged the lowest candidates, followed each saddle downhill to both its ends by relaxations in short steps, and gave the vibrations, by differences of its forces. Its basis is def2-SVP on H to F, and def2-TZVP on heavier atoms without the main groups' f functions, with diffuse functions on N, chalcogens and halogens. Every structure, vibration and energy here is from DFT or beyond. ", "energies": "Final energies are single points by PySCF, in the def2-TZVPD basis with density fitting, in SMD's continuum of water at 25 °C, with SMD18's radii for Br and I and at least 2 Å for each metal. Elements past Kr have def2's scalar-relativistic core potentials, and there is no other relativity, no spin–orbit coupling and no counterpoise correction. The second continuum is C-PCM, with 1.2 times the van der Waals radii (1.32 Å for H, and at least 2.4 Å for metals) and no surface tensions. The values in a vacuum are on the same structures. There most ions with two or more negative charges don't bind their last electrons, which only the basis holds in. CCSD(T) is a composite estimate of its basis limit in a vacuum, with ωB97M-V's solvation energy added: Hartree–Fock in quadruple zeta, MP2's correlation extrapolated from triple and quadruple zeta (both by PySCF), and Psi4's DLPNO-CCSD(T) less its local MP2 in triple zeta, with its normal cut-offs, but for a tight one on pairs and looser ones on triples. The bases are jun-cc-pV(n+d)Z for H, B to F and Al to Cl, cc-pwCVnZ for the d block, and aug-cc-pwCVnZ less its highest diffuse shell for the heavier p block, with core potentials from Cu on. The d block's outer cores and the heavier p block's d shells are correlated, and other cores are frozen. On 14 small reactions of ours, the local approximation was 0.014 eV (0.6% of their mean size) from canonical CCSD(T) on average, and at most 0.04 eV (3%), and bound every complex a little too weakly.", "charges_and_bond_orders": "Charges, Wiberg's bond orders (both in intrinsic atomic orbitals) and frontier levels are ωB97M-V's in SMD. Atoms are numbered by their lines in that point's own structure, and angles are in degrees.", "free_energies": "A free energy adds to each method's energy the zero-point and thermal terms of a rigid rotor and harmonic oscillator, with Grimme's free-rotor entropy for soft modes, at 1 mol/L. Each state is the lowest arrangement that was found for it, with no symmetry number or entropy of conformers, so values are for one bond. Changes of conformer and of hydrogen bonds, the moves of protons away from an intermediate's centre or within the reactants' and products' complexes, and a metal's uptake of water are all taken to be fast.", "barriers_and_rates": "The barrier is the largest rise in free energy along the path, from the separate reactants, their complex, or any intermediate that is reached before that rise's top. B3LYP-D4, with estimated thermal terms, judges which minima off the path are so reached. But where such a minimum seemed deep enough to raise the barrier, and its way in lay within about 30 kJ/mol of that top, ωB97M-V at 25 °C settles it for all methods. Every method's barrier is along the path that is lowest by ωB97M-V, which needn't be its own lowest. Rates are Eyring's, with no tunnelling or recrossing. The continuum is that of pure water at 25 °C at every temperature, which is a rough stand-in for a hot or concentrated bath, and its own entropy is counted in the energy. Bringing molecules together costs a gas's entropy here, so a barrier from the separate reactants probably grows too fast with temperature, by roughly 15 kJ/mol in 100 K, and these rates give no reliable activation energy."}, "known_errors": "These calculations missed their check against measurements, in every method. On 31 measured rates of molecules in water, ωB97M-V's barriers are 13 kJ/mol (17%) off on average, which is over a hundredfold in rate. It orders 49 of 53 clearly different pairs of molecules' rates rightly, but its differences are about as far off as the measured ones are large. Against 19 etch rates of Si, Ge and their compounds, each taken as one site's barrier, it's 27 kJ/mol (30%) off, and orders only 16 of 21 clear pairs rightly, so it doesn't predict selectivities. Its 22 activation energies are 30 kJ/mol (51%) too low on average. No molecule tested an oxidation, fluoride's attack on Si, or any bond of Si or Ge but Si–O, and nothing tested HfO₂, ZrO₂, a low-k film or any III–V compound but AlN. For Si–Si and Si–H bonds, ωB97M-V's barriers are 4 kJ/mol (5%) off on average against five etch rates of silicon, in baths with no oxidant. In our own tests, three new searches in place of the one, with an earlier and less thorough way of following them up, moved 102 barriers by 4 kJ/mol (6%) on average, 13 of them by over 10, and by at most 26. Converging and vibrating the structures again in a triple-zeta basis on every atom moved 21 smaller cases' barriers by 1.2 kJ/mol (1.4%) on average, and by at most 4. The forces leave out the grid's response. Adding it, on a finer grid, moved 34 structures' free energies by 0.3 kJ/mol on average (0.4% of a typical barrier), and by at most 3.", "separate_reactants": {"about": "The zero of every level is the cluster alone at 1 mol/L, and the etchant together with its waters at 1 mol/L, each in the continuum. The etchant's waters are arranged as in a further search, for forms with fewer hydrogen bonds, whose softer vibrations lower the free energy. ", "cluster": {"centre": "Si2", "centre's_charge": -0.2, "centre's_neighbours": [{"atoms": "Si2–Si5", "group": "SiH₃, which leaves", "length_ang": 2.345, "bond_order": 0.99, "charge": 0.43}, {"atoms": "Si2–Si1", "group": "SiH₃", "length_ang": 2.344, "bond_order": 0.99, "charge": 0.43, "angle_from_the_leaving_atom": 109}, {"atoms": "Si2–Si3", "group": "SiH₃", "length_ang": 2.345, "bond_order": 0.99, "charge": 0.43, "angle_from_the_leaving_atom": 109}, {"atoms": "Si2–Si4", "group": "SiH₃", "length_ang": 2.344, "bond_order": 0.99, "charge": 0.43, "angle_from_the_leaving_atom": 109}], "highest_filled_eV": -9.749, "lowest_empty_eV": 0.969}, "etchant_with_its_waters": {"molecules": "H₂NO⁻ + 3 H₂O", "highest_filled_eV": -8.154, "imaginary_modes_counted_as_real_per_cm": ["20i"]}}, "mechanism": "associative: the centre takes a new group, and the bond breaks afterwards", "lowest_path_found": [{"point": "the reactants' complex", "molecules": "Si₅H₁₂ + H₂NO⁻ + 3 H₂O", "free_energy_at_25_C_kJ_per_mol": {"ωB97M-V": 33.5, "PBE0-D3(BJ)": 37.9, "r²SCAN-D4": 34.0, "LC-ωPBE-D3(BJ)": 38.3, "ωB97M-V in C-PCM": 39.9}, "energy_without_thermal_terms_by_ωB97M-V_kJ_per_mol": -37.6, "centre": "Si2", "centre's_charge": -0.16, "centre's_neighbours": [{"atoms": "Si2–Si5", "group": "SiH₃, which leaves", "length_ang": 2.336, "bond_order": 0.99, "charge": 0.45}, {"atoms": "Si2–Si1", "group": "SiH₃", "length_ang": 2.338, "bond_order": 0.99, "charge": 0.44, "angle_from_the_leaving_atom": 111}, {"atoms": "Si2–Si3", "group": "SiH₃", "length_ang": 2.343, "bond_order": 0.99, "charge": 0.42, "angle_from_the_leaving_atom": 111}, {"atoms": "Si2–Si4", "group": "SiH₃", "length_ang": 2.348, "bond_order": 0.98, "charge": 0.39, "angle_from_the_leaving_atom": 109}]}, {"point": "saddle 1", "what": "Between the two ends of its descents, Si2–O6 forms.", "unstable_mode_per_cm": "86i", "that_mode_mostly_changes": ["Si2–O6"], "free_energy_at_25_C_kJ_per_mol": {"ωB97M-V": 41.2, "PBE0-D3(BJ)": 45.8, "r²SCAN-D4": 43.2, "LC-ωPBE-D3(BJ)": 49.9, "ωB97M-V in C-PCM": 44.4}, "energy_without_thermal_terms_by_ωB97M-V_kJ_per_mol": -30.7, "centre": "Si2", "centre's_charge": -0.01, "centre's_neighbours": [{"atoms": "Si2–Si5", "group": "SiH₃, which leaves", "length_ang": 2.338, "bond_order": 0.98, "charge": 0.4}, {"atoms": "Si2–Si1", "group": "SiH₃", "length_ang": 2.335, "bond_order": 0.97, "charge": 0.41, "angle_from_the_leaving_atom": 123}, {"atoms": "Si2–Si3", "group": "SiH₃", "length_ang": 2.341, "bond_order": 0.97, "charge": 0.4, "angle_from_the_leaving_atom": 118}, {"atoms": "Si2–Si4", "group": "SiH₃", "length_ang": 2.418, "bond_order": 0.87, "charge": 0.26, "angle_from_the_leaving_atom": 94}, {"atoms": "Si2–O6", "group": "O(N)", "length_ang": 2.322, "bond_order": 0.15, "charge": -0.64, "hydrogen_bonds_accepted": 2, "angle_from_the_leaving_atom": 88}]}, {"point": "intermediate 1", "what": "an adduct", "molecules": "Si₅H₁₄NO⁻ + 3 H₂O", "free_energy_at_25_C_kJ_per_mol": {"ωB97M-V": 25.4, "PBE0-D3(BJ)": 31.1, "r²SCAN-D4": 29.6, "LC-ωPBE-D3(BJ)": 37.9, "ωB97M-V in C-PCM": 26.2}, "energy_without_thermal_terms_by_ωB97M-V_kJ_per_mol": -45.8, "centre": "Si2", "centre's_charge": 0.17, "centre's_neighbours": [{"atoms": "Si2–Si5", "group": "SiH₃, which leaves", "length_ang": 2.346, "bond_order": 0.95, "charge": 0.35}, {"atoms": "Si2–Si1", "group": "SiH₃", "length_ang": 2.349, "bond_order": 0.94, "charge": 0.36, "angle_from_the_leaving_atom": 119}, {"atoms": "Si2–Si3", "group": "SiH₃", "length_ang": 2.344, "bond_order": 0.95, "charge": 0.36, "angle_from_the_leaving_atom": 121}, {"atoms": "Si2–Si4", "group": "SiH₃", "length_ang": 2.529, "bond_order": 0.72, "charge": 0.14, "angle_from_the_leaving_atom": 87}, {"atoms": "Si2–O6", "group": "O(N)", "length_ang": 1.934, "bond_order": 0.33, "charge": -0.62, "hydrogen_bonds_accepted": 2, "angle_from_the_leaving_atom": 95}]}, {"point": "saddle 2", "what": "Between the two ends of its descents, Si2–Si5 breaks.", "unstable_mode_per_cm": "119i", "that_mode_mostly_changes": ["Si2–Si5"], "free_energy_at_25_C_kJ_per_mol": {"ωB97M-V": 83.2, "PBE0-D3(BJ)": 100.2, "r²SCAN-D4": 100.0, "LC-ωPBE-D3(BJ)": 109.3, "ωB97M-V in C-PCM": 81.0}, "energy_without_thermal_terms_by_ωB97M-V_kJ_per_mol": 17.7, "centre": "Si2", "centre's_charge": 0.47, "centre's_neighbours": [{"atoms": "Si2–Si5", "group": "SiH₃, which leaves", "length_ang": 3.498, "bond_order": 0.09, "charge": -0.27}, {"atoms": "Si2–Si1", "group": "SiH₃", "length_ang": 2.362, "bond_order": 0.92, "charge": 0.34, "angle_from_the_leaving_atom": 179}, {"atoms": "Si2–Si3", "group": "SiH₃", "length_ang": 2.341, "bond_order": 0.96, "charge": 0.36, "angle_from_the_leaving_atom": 70}, {"atoms": "Si2–Si4", "group": "SiH₃", "length_ang": 2.34, "bond_order": 0.97, "charge": 0.38, "angle_from_the_leaving_atom": 72}, {"atoms": "Si2–O6", "group": "O(N)", "length_ang": 1.709, "bond_order": 0.67, "charge": -0.61, "hydrogen_bonds_accepted": 1, "angle_from_the_leaving_atom": 77}]}, {"point": "intermediate 2", "what": "an intermediate with the bond broken and a new group on the centre", "molecules": "Si₄H₁₁NO + SiH₃⁻ + 3 H₂O", "free_energy_at_25_C_kJ_per_mol": {"ωB97M-V": 63.7, "PBE0-D3(BJ)": 78.8, "r²SCAN-D4": 81.6, "LC-ωPBE-D3(BJ)": 86.4, "ωB97M-V in C-PCM": 62.8}, "energy_without_thermal_terms_by_ωB97M-V_kJ_per_mol": -3.5, "centre": "Si2", "centre's_charge": 0.45, "centre's_neighbours": [{"atoms": "Si2–Si5", "group": "SiH₃, which leaves", "length_ang": 3.82, "bond_order": 0.04, "charge": -0.24}, {"atoms": "Si2–Si1", "group": "SiH₃", "length_ang": 2.354, "bond_order": 0.96, "charge": 0.36, "angle_from_the_leaving_atom": 73}, {"atoms": "Si2–Si3", "group": "SiH₃", "length_ang": 2.352, "bond_order": 0.96, "charge": 0.36, "angle_from_the_leaving_atom": 72}, {"atoms": "Si2–Si4", "group": "SiH₃", "length_ang": 2.35, "bond_order": 0.97, "charge": 0.4, "angle_from_the_leaving_atom": 80}, {"atoms": "Si2–O6", "group": "O(N)", "length_ang": 1.717, "bond_order": 0.65, "charge": -0.65, "hydrogen_bonds_accepted": 0, "angle_from_the_leaving_atom": 178}]}, {"point": "saddle 3", "what": "Between the two ends of its descents, H30 moves from O10 to Si5.", "unstable_mode_per_cm": "1373i", "that_mode_mostly_changes": ["O10–H30", "Si5–H30"], "free_energy_at_25_C_kJ_per_mol": {"ωB97M-V": 96.4, "PBE0-D3(BJ)": 105.4, "r²SCAN-D4": 95.5, "LC-ωPBE-D3(BJ)": 115.4, "ωB97M-V in C-PCM": 92.4}, "energy_without_thermal_terms_by_ωB97M-V_kJ_per_mol": 43.9, "centre": "Si2", "centre's_charge": 0.48, "centre's_neighbours": [{"atoms": "Si2–Si5", "group": "SiH₃, which leaves", "length_ang": 4.465, "bond_order": 0, "charge": 0.05}, {"atoms": "Si2–Si1", "group": "SiH₃", "length_ang": 2.353, "bond_order": 0.96, "charge": 0.37, "angle_from_the_leaving_atom": 162}, {"atoms": "Si2–Si3", "group": "SiH₃", "length_ang": 2.347, "bond_order": 0.97, "charge": 0.4, "angle_from_the_leaving_atom": 88}, {"atoms": "Si2–Si4", "group": "SiH₃", "length_ang": 2.364, "bond_order": 0.95, "charge": 0.35, "angle_from_the_leaving_atom": 63}, {"atoms": "Si2–O6", "group": "O(N)", "length_ang": 1.691, "bond_order": 0.71, "charge": -0.64, "hydrogen_bonds_accepted": 0, "angle_from_the_leaving_atom": 63}], "other_changing_bonds": [{"atoms": "Si5–H30", "length_ang": 1.793, "bond_order": 0.62}, {"atoms": "O10–H30", "length_ang": 1.309, "bond_order": 0.34}]}, {"point": "the products' complex", "molecules": "Si₄H₁₂NO₂⁻ + SiH₄ + 2 H₂O", "free_energy_at_25_C_kJ_per_mol": {"ωB97M-V": -33.4, "PBE0-D3(BJ)": -1.7, "r²SCAN-D4": -17.1, "LC-ωPBE-D3(BJ)": -8.8, "ωB97M-V in C-PCM": -32.0}, "energy_without_thermal_terms_by_ωB97M-V_kJ_per_mol": -96.5, "centre": "Si2", "centre's_charge": 0.74, "centre's_neighbours": [{"atoms": "Si2–Si5", "group": "SiH₄, which leaves", "length_ang": 4.115, "bond_order": 0, "charge": 0.58}, {"atoms": "Si2–Si1", "group": "SiH₃", "length_ang": 2.358, "bond_order": 0.91, "charge": 0.29}, {"atoms": "Si2–Si3", "group": "SiH₃", "length_ang": 2.467, "bond_order": 0.77, "charge": 0.18}, {"atoms": "Si2–Si4", "group": "SiH₃", "length_ang": 2.37, "bond_order": 0.89, "charge": 0.28}, {"atoms": "Si2–O6", "group": "O(N)", "length_ang": 1.897, "bond_order": 0.4, "charge": -0.62, "hydrogen_bonds_accepted": 2}, {"atoms": "Si2–O10", "group": "OH", "length_ang": 1.699, "bond_order": 0.68, "charge": -0.91, "hydrogen_bonds_accepted": 0}]}], "barrier": {"at_25_C_kJ_per_mol": {"ωB97M-V": 96.4, "PBE0-D3(BJ)": 105.4, "r²SCAN-D4": 100.0, "LC-ωPBE-D3(BJ)": 115.4, "ωB97M-V in C-PCM": 92.4}, "range_over_the_methods_kJ_per_mol": 23.0, "that_range_as_percent_of_ωB97M-V's_barrier": 24, "by_ωB97M-V_it_runs": "from the separate reactants to saddle 3", "its_parts_by_ωB97M-V_kJ_per_mol": {"energy_in_a_vacuum": -24.7, "the_continuum": 68.7, "zero_point_energy": -5.9, "thermal_enthalpy": -1.6, "minus_T_times_entropy": 59.9}, "the_same_rise_by_the_structures'_B3LYP-D4_kJ_per_mol": 103.0}, "rates": [{"celsius": 25, "barrier_by_ωB97M-V_kJ_per_mol": 96.4, "log10_of_the_rate_per_second_with_1_mol_per_L_of_etchant": {"ωB97M-V": -4.1, "PBE0-D3(BJ)": -5.7, "r²SCAN-D4": -4.7, "LC-ωPBE-D3(BJ)": -7.4, "ωB97M-V in C-PCM": -3.4}, "log10_of_the_dilute_rate_constant_from_the_separate_reactants_by_ωB97M-V_L_per_mol_s": -4.1}, {"celsius": 80, "barrier_by_ωB97M-V_kJ_per_mol": 107.0, "log10_of_the_rate_per_second_with_1_mol_per_L_of_etchant": {"ωB97M-V": -3.0, "PBE0-D3(BJ)": -4.3, "r²SCAN-D4": -3.4, "LC-ωPBE-D3(BJ)": -5.8, "ωB97M-V in C-PCM": -2.4}}], "net_reaction": {"about": "That bond's reaction with the neutral reagent, between separate molecules in the continuum with no explicit water, each at 1 mol/L but for water, which is pure. Against eight measured equilibria, ωB97M-V's net reactions are 28 kJ/mol (109%) too favourable for the four in which HF replaces a borate's OH, and 6 (47%) off on average for the rest.", "smiles": "NO + [SiH3][Si]([SiH3])([SiH3])[SiH3] >> NO[Si]([SiH3])([SiH3])[SiH3] + [SiH4]", "free_energy_at_25_C_kJ_per_mol": {"ωB97M-V": -43.6, "PBE0-D3(BJ)": -20.4, "r²SCAN-D4": -35.8, "LC-ωPBE-D3(BJ)": -26.8, "CCSD(T)": -37.4, "ωB97M-V in C-PCM": -44.8}, "energy_without_thermal_terms_by_ωB97M-V_kJ_per_mol": -34.3}, "other_saddles_or_held_points": {"about": "These are the structures' own B3LYP-D4 energies, with no thermal terms, above the reactants' complex. None is on the paths above.", "list": [{"between": ["the reactants' complex", "an adduct"], "is_a_saddle": true, "energy_kJ_per_mol": 25.0, "changing_bonds_ang": ["Si–O 2.24"]}, {"between": ["an adduct", "a side reaction's product"], "is_a_saddle": false, "energy_kJ_per_mol": 61.6, "changing_bonds_ang": ["Si–Si 3.82"]}]}, "starts_in_the_search": 8471, "series": ["Si–SiH₃, with H or SiH₃ on the centre, in which what changes is the number of SiH₃ groups on the centre", "Si–SiH₃, with OH or SiH₃ on the centre, in which what changes is the number of SiH₃ groups on the centre", "Si–SiH₃, with F or SiH₃ on the centre, in which what changes is the number of SiH₃ groups on the centre", "Si–SiH₃, with SiH₃ or OSiH₃ on the centre, in which what changes is the number of OSiH₃ groups on the centre", "Si(SiH₃)₃–SiH₃ with each etchant"], "structures_ang": {"the separate cluster": ["Si -1.645 -0.179 1.660", "Si 0.002 0.001 0.002", "Si -0.176 2.089 -1.051", "Si 2.125 -0.210 0.975", "Si -0.302 -1.699 -1.583", "H -1.563 -1.501 2.335", "H -2.999 -0.040 1.061", "H -1.471 0.885 2.684", "H 0.858 2.225 -2.111", "H 0.011 3.185 -0.065", "H -1.516 2.241 -1.677", "H 2.344 0.861 1.983", "H 2.256 -1.527 1.652", "H 3.184 -0.105 -0.063", "H -1.643 -1.584 -2.216", "H 0.732 -1.605 -2.648", "H -0.197 -3.035 -0.939"], "the reactants' complex": ["Si -2.168 -0.097 -0.549", "Si -0.113 -0.655 -1.514", "Si 0.953 -2.386 -0.349", "Si -0.532 -1.487 -3.670", "Si 1.287 1.207 -1.680", "O 0.341 0.815 1.100", "N -0.184 2.088 1.477", "O -1.830 1.459 3.554", "O -0.373 -0.933 2.850", "O 2.781 0.844 1.958", "H -2.316 1.370 -0.373", "H -3.278 -0.532 -1.448", "H -2.391 -0.773 0.754", "H 1.755 -3.209 -1.297", "H -0.044 -3.287 0.292", "H 1.872 -1.880 0.700", "H 0.734 -1.827 -4.378", "H -1.255 -0.486 -4.503", "H -1.368 -2.720 -3.632", "H 2.571 1.023 -0.958", "H 0.627 2.462 -1.243", "H 1.655 1.420 -3.115", "H -0.114 -0.247 2.127", "H 0.614 2.698 1.695", "H -1.525 0.531 3.584", "H -1.270 1.814 2.791", "H -0.601 2.503 0.636", "H -1.007 -1.525 2.422", "H 3.349 0.996 1.189", "H 1.834 0.813 1.578"], "saddle 1": ["Si -2.402 -0.163 -0.388", "Si -0.206 -0.342 -1.162", "Si 1.038 -2.186 -0.433", "Si -0.732 -1.314 -3.312", "Si 0.962 1.472 -2.061", "O 0.230 0.517 0.951", "N -0.038 1.890 1.229", "O -0.063 1.838 3.978", "O -0.512 -0.870 3.056", "O 2.849 0.401 1.309", "H -2.681 1.105 0.340", "H -3.404 -0.253 -1.488", "H -2.681 -1.285 0.550", "H 2.352 -2.201 -1.135", "H 0.325 -3.434 -0.832", "H 1.300 -2.276 1.025", "H -1.342 -0.335 -4.268", "H -1.721 -2.433 -3.216", "H 0.444 -1.890 -4.038", "H 0.027 2.428 -2.719", "H 1.879 0.964 -3.120", "H 1.786 2.250 -1.097", "H -0.254 -0.363 2.219", "H 0.654 2.452 0.720", "H -0.253 0.881 4.005", "H -0.037 2.000 2.988", "H -0.944 2.125 0.807", "H -1.448 -1.087 2.941", "H 3.018 -0.292 1.962", "H 1.851 0.402 1.189"], "intermediate 1": ["Si -1.672 -0.533 -1.733", "Si 0.241 0.510 -0.856", "Si 0.052 2.671 0.030", "Si 0.545 1.594 -3.120", "Si 2.341 -0.487 -1.176", "O -0.097 -0.368 0.833", "N 0.809 -0.187 1.920", "O -2.440 -0.260 2.260", "O -0.442 -1.374 4.078", "O -0.365 -3.062 0.714", "H -2.494 0.474 -2.463", "H -1.261 -1.555 -2.737", "H -2.581 -1.215 -0.769", "H 1.134 3.568 -0.466", "H -1.241 3.263 -0.415", "H 0.067 2.762 1.522", "H -0.379 2.748 -3.393", "H 1.907 2.174 -3.378", "H 0.324 0.687 -4.298", "H 2.762 -1.459 -0.122", "H 3.424 0.532 -1.271", "H 2.335 -1.234 -2.466", "H 0.931 0.822 2.064", "H 1.724 -0.551 1.631", "H -2.029 -0.651 3.055", "H -1.678 -0.244 1.630", "H 0.086 -0.976 3.323", "H -0.420 -2.329 3.916", "H -0.297 -2.073 0.752", "H -1.289 -3.248 0.934"], "saddle 2": ["Si 0.073 0.558 3.510", "Si -0.061 0.885 1.175", "Si 1.826 2.084 0.482", "Si -2.057 2.004 0.688", "Si -0.196 1.413 -2.280", "O -0.152 -0.706 0.558", "N 0.543 -1.686 1.358", "O 1.613 -1.418 -1.804", "O -0.015 -3.633 -1.999", "O -2.094 -2.107 -0.841", "H -0.258 1.844 4.196", "H -0.900 -0.457 4.004", "H 1.426 0.164 3.992", "H 1.471 3.319 -0.264", "H 2.749 1.251 -0.333", "H 2.623 2.526 1.674", "H -2.871 2.183 1.930", "H -2.910 1.255 -0.271", "H -1.780 3.360 0.151", "H -0.878 0.408 -3.210", "H 0.946 1.797 -3.222", "H -1.099 2.601 -2.597", "H 1.184 -2.138 0.699", "H -0.170 -2.389 1.576", "H 2.391 -1.473 -1.228", "H 1.047 -0.733 -1.390", "H 0.622 -2.879 -1.954", "H -0.109 -3.824 -2.944", "H -1.494 -1.502 -0.354", "H -1.468 -2.707 -1.302"], "intermediate 2": ["Si 1.677 0.678 -0.881", "Si -0.662 0.941 -0.904", "Si -1.882 -0.212 0.745", "Si -1.554 0.586 -3.048", "Si 0.039 -2.795 -1.283", "O -0.984 2.611 -0.669", "N -0.483 3.110 0.585", "O 1.199 1.896 2.588", "O 1.982 -2.841 1.457", "O 1.072 -0.851 3.146", "H 2.139 0.043 -2.144", "H 2.311 2.025 -0.802", "H 2.180 -0.128 0.255", "H -3.173 -0.678 0.170", "H -1.173 -1.389 1.303", "H -2.207 0.706 1.873", "H -2.657 -0.409 -3.017", "H -2.111 1.857 -3.598", "H -0.512 0.109 -3.994", "H 0.200 -3.037 -2.783", "H -0.307 -1.298 -1.420", "H -1.414 -3.259 -1.188", "H -1.310 3.461 1.081", "H 0.064 3.940 0.336", "H 1.094 0.924 2.679", "H 0.590 2.180 1.867", "H 1.454 -2.896 0.607", "H 2.882 -2.623 1.165", "H 0.165 -1.111 3.364", "H 1.381 -1.542 2.509"], "saddle 3": ["Si -1.151 -2.824 -1.880", "Si -0.382 -1.674 0.023", "Si -0.379 -3.134 1.860", "Si 1.792 -0.839 -0.388", "Si 1.127 1.542 2.727", "O -1.474 -0.459 0.459", "N -1.709 0.500 -0.598", "O -0.142 0.999 -2.933", "O 0.925 3.255 -1.647", "O -0.551 2.920 0.514", "H -1.060 -2.005 -3.116", "H -2.564 -3.256 -1.703", "H -0.308 -4.037 -2.065", "H 0.014 -2.443 3.115", "H -1.718 -3.751 2.056", "H 0.604 -4.217 1.585", "H 1.832 0.639 -0.281", "H 2.756 -1.414 0.588", "H 2.243 -1.235 -1.750", "H 0.728 1.733 4.175", "H 2.601 1.877 2.775", "H 1.166 0.036 2.622", "H -1.464 1.415 -0.175", "H -2.725 0.492 -0.729", "H 0.278 1.811 -2.570", "H -0.706 0.690 -2.184", "H 0.676 4.095 -2.061", "H 0.359 3.194 -0.813", "H -0.922 3.718 0.921", "H 0.152 2.372 1.472"], "the products' complex": ["Si -0.432 -2.881 -0.836", "Si -0.515 -0.708 0.073", "Si -1.961 -1.442 1.931", "Si 1.271 -0.371 1.594", "Si -1.478 3.164 1.079", "O 0.617 0.055 -1.244", "N -0.027 0.492 -2.454", "O 2.891 -1.260 -1.942", "O 2.350 2.132 -0.820", "O -1.763 0.319 -0.452", "H 0.093 -2.968 -2.232", "H -1.771 -3.545 -0.861", "H 0.440 -3.763 -0.002", "H -2.032 -0.529 3.122", "H -1.548 -2.759 2.527", "H -3.402 -1.653 1.559", "H 1.145 0.941 2.296", "H 2.671 -0.425 1.075", "H 1.184 -1.413 2.662", "H -1.334 4.474 1.770", "H -1.581 2.101 2.103", "H -0.287 2.953 0.227", "H 0.539 1.272 -2.801", "H 0.088 -0.264 -3.138", "H 2.061 -0.799 -1.654", "H 3.457 -1.241 -1.157", "H 1.721 1.375 -0.900", "H 1.816 2.849 -0.448", "H -2.705 3.207 0.249", "H -1.507 0.688 -1.329"]}, "run_times": ["search by a learned potential (OrbMol-v2) plus a model of solvation (30 atoms): 713 s on 32 vCPUs (Intel Xeon).", "convergence of saddles, with the descents to their ends, by B3LYP-D4 in C-PCM water, in PySCF, 6 runs (30 atoms): 247 to 1,387 s each on 16 vCPUs (AMD EPYC, Intel Xeon).", "relaxation of the lowest candidates by B3LYP-D4 in C-PCM water, in PySCF, 4 runs (30 atoms): 557 to 830 s each on 16 vCPUs (AMD EPYC).", "vibrations by B3LYP-D4 in C-PCM water, in PySCF, 7 runs (30 atoms): 647 to 1,026 s each on 32 vCPUs (AMD EPYC, Intel Xeon).", "search by a learned potential (OrbMol-v2) plus a model of solvation, 3 runs (13 to 17 atoms): 20 to 217 s each on 16 vCPUs (AMD EPYC).", "relaxation of the lowest candidates by B3LYP-D4 in C-PCM water, in PySCF, 2 runs (17 atoms): 21 to 169 s each on 8 vCPUs (AMD EPYC).", "vibrations by B3LYP-D4 in C-PCM water, in PySCF, 2 runs (17 atoms): 156 to 277 s each on 16 vCPUs (AMD EPYC).", "relaxation of the lowest candidates by B3LYP-D4 in C-PCM water, in PySCF, 3 runs (5 to 13 atoms): 15 to 147 s each on 4 vCPUs (AMD EPYC).", "vibrations by B3LYP-D4 in C-PCM water, in PySCF, 3 runs (5 to 13 atoms): 13 to 181 s each on 4 vCPUs (AMD EPYC).", "search by a learned potential (OrbMol-v2) plus a model of solvation, 2 runs (5 atoms): 16 to 72 s each on 4 vCPUs (AMD EPYC).", "def2-TZVPD single points in PySCF, in four functionals in SMD water, and in ωB97M-V also in C-PCM and a vacuum, 12 runs (5 to 30 atoms): 28 to 1,555 s each on 4 vCPUs (AMD EPYC, Intel Xeon)."]}